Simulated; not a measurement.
{"formula": "NiMn2O6", "space_group": "P-31m", "property": "magnetic ground state among collinear orders", "method": {"name": "r²SCAN+U+rVV10 (U = 2.4 eV on Ni and 1.7 eV on Mn)", "program": "dft", "known_error": "On oxides and halides with a U in our tests, it told rightly whether a magnet has a net moment or is an antiferromagnet in 158 of 184, missed measured ordered moments by 0.3 μB on average, and gave an order to 10 of 11 that really have none. Its competing phases and elements may have used any of our builds. Put on one zero, their energies agreed within 0.13 meV per atom in nine of ten, but about one magnetic run in fifty ended in another state."}, "notes": ["The moments are spins alone, and a site's is that within a sphere whose radius is about 0.4 of its atom's shortest bond.", "In our tests on oxides, the gap in r²SCAN with a U missed measured ones by 0.5 eV on average, and was about as often too wide as too narrow."], "caution": "Some of these results are doubtful; see the notes after them.", "values": {"magnetic_order": "ferromagnetic", "kind_of_order_is_decided_in_this_method": true, "net_moment_μB_per_formula_unit": 6.0, "magnetisation_T": 0.76, "site_moments_μB": {"Ni": 0.2, "Mn": 2.66, "O": -0.05}, "list_of_orders": [{"order": "parallel spins", "energy_meV_per_magnetic_atom": 0}, {"order": "spins opposed in none of the Mn–Mn pairs at 2.83 Å, all at 4.42 Å and none at 5.66 Å", "energy_meV_per_magnetic_atom": 1.4}, {"order": "spins opposed in 1/3 of the Mn–Mn pairs at 2.83 Å, none at 4.42 Å and all at 5.66 Å", "energy_meV_per_magnetic_atom": 1.4}, {"order": "spins opposed in 1/3 of the Mn–Mn pairs at 2.83 Å, all at 4.42 Å and all at 5.66 Å", "energy_meV_per_magnetic_atom": 1.7}, {"order": "spins opposed in all of the Mn–Mn pairs at 2.83 Å, all at 4.42 Å and all at 5.66 Å", "energy_meV_per_magnetic_atom": 3.8}]}, "structure": {"cell": {"a": 4.904, "c": 4.42}, "sites": [["Ni", "1a", 0, 0, 0], ["Mn", "2c", "1/3", "2/3", 0], ["O", "6k", 0.3288, 0, 0.2147]], "relaxed_in": "r²SCAN+U+rVV10 (U = 2.4 eV on Ni and 1.7 eV on Mn)", "starting_structure": "a calculated one from the Alexandria database"}, "ground_state": {"method": "r²SCAN+U+rVV10", "program": "dft", "energy_above_hull_meV_per_atom": 148}, "notes_on_the_results": {"notes": ["By their coarse meshes of k-points, the list's energies can be several meV off.", "Another structure of this formula, one built by analogy with a form of NiV₂O₆, in space group P-1, lies 27 meV per atom below the crystal.", "This is the lowest state found from ten collinear starts. The list's distances and energies, per Mn, are from rougher runs with fewer k-points, on the structure relaxed from parallel spins. With the two compared states relaxed and with the full k-points, the best other state (spins opposed in 1/3 of the pairs at 2.83 Å, none at 4.42 Å and all at 5.66 Å) lies 1.0 meV per Mn higher. The list leaves out further states, from +3.5 up."]}}